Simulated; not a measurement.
{"formula": "MgFe4(PO4)4", "space_group": "P-1", "property": "refractive index and optical absorption", "method": {"name": "r²SCAN+U by independent particles, moved to HSE06's gap, without excitons, local fields, phonons or spin–orbit coupling", "program": "dft", "known_error": "We have no test on magnets, and in our tests on 54 other crystals with direct gaps over 1.2 eV, it missed the refractive index measured below the gap by 3% on average."}, "notes": ["In a magnet one shift for all transitions is crude, and those within an ion's own shell, which colour many such crystals, are missing.", "The onsets share the error of HSE06's gap. In our tests on 44 magnetic insulators of 3d metals, HSE06 missed the measured gap, mostly an edge of absorption, by 0.7 eV on average, and was usually too wide.", "The remaining notes are on the crystal's structure and ground state.", "In our tests on oxides, the gap in r²SCAN with a U missed measured ones by 0.5 eV on average, and was about as often too wide as too narrow.", "r²SCAN+U can choose the wrong magnetic order, or give one to a crystal that really has none."], "caution": "Some of these results are doubtful; see the notes after them.", "structure": {"cell": {"a": 5.126, "b": 8.257, "c": 8.671, "alpha": 85.71, "beta": 89.14, "gamma": 77.56}, "sites": [["Mg", "1a", 0, 0, 0], ["Fe", "2i", 0.1239, 0.635, 0.0632], ["Fe", "2i", 0.4448, 0.808, 0.5237], ["P", "2i", 0.1113, 0.1974, 0.6409], ["P", "2i", 0.4046, 0.2396, 0.1197], ["O", "2i", 0.0401, 0.172, 0.8116], ["O", "2i", 0.1409, 0.7447, 0.4564], ["O", "2i", 0.2563, 0.1022, 0.117], ["O", "2i", 0.2408, 0.3996, 0.0265], ["O", "2i", 0.2978, 0.3192, 0.6151], ["O", "2i", 0.2865, 0.0373, 0.5773], ["O", "2i", 0.315, 0.7991, 0.9541], ["O", "2i", 0.4336, 0.2933, 0.2844]], "relaxed_in": "r²SCAN+U (U = 2.5 eV on Fe)", "starting_structure": "a calculated one from the Alexandria database"}, "values": {"refractive_index_at_long_wavelengths": 1.66, "electronic_permittivity": 2.76, "refractive_index_at_589_nm": 1.7, "refractive_index_at_589_nm_by_polarisation": {"at 12° from b": 1.67, "at 32° from a": 1.71, "at 27° from c": 1.73}, "birefringence_at_long_wavelengths": 0.044, "birefringence_at_589_nm": 0.065, "abbe_number": null, "onset_of_direct_absorption_at_1_per_μm_eV": 2.64, "onset_above_band_gap_eV": 0.18, "onset_of_direct_absorption_at_10_per_μm_eV": 4.02, "direct_absorption_at_589_nm_per_μm": 0, "efficiency_of_an_ideal_solar_cell_0.5_μm_thick_by_direct_absorption_percent": 3.3}, "ground_state": {"method": "r²SCAN+U", "program": "dft", "energy_above_hull_meV_per_atom": 86, "magnetic_order": "antiferromagnetic"}, "notes_on_the_results": {"notes": ["Every transition is moved up by 0.68 eV, which makes the least direct gap 2.47 eV, as in HSE06. That is also its band gap, to within 0.02 eV.", "The transition across r²SCAN+U's least direct gap, at Γ, is forbidden or nearly so: its Kane energy 2|p|²/m is under 0.01 eV. No transition at that point up to 3.0 eV higher has a mean Kane energy of 1 eV.", "Some polarisation reaches 1 per μm at 2.47 eV, but from 2.72 to 3.43 eV none does, and only at 3.82 eV do they all. The first polarisation lies at 44° from c and the last nearly perpendicular to the ac plane, 50° apart. In between, the strongest absorption falls back to 0.00 per μm, at 3.16 eV.", "Up to 9 eV, the mean ε₂, smoothed by 0.1 eV, has peaks of 1.3 at 4.7 eV and 0.93 at 5.9 eV.", "The mean index rises by 0.0334 from 656 to 486 nm, for an Abbe number of 21.1, which doesn't count, since the crystal absorbs at or near those wavelengths.", "Sunlight (AM1.5G) offers 6.8 mA/cm² above the band gap of 2.46 eV, of which a film 500 nm thick on a mirror, with no reflection at its front, absorbs 1.7. With only the radiative loss of a perfect absorber with that gap, a film's efficiency would be 3.3%.", "A weaker band lies below the main absorption, and the onset at 1 per μm may be either's."]}, "run_times": {"this_property": ["HSE06 single point with band energies (25 atoms, 24 k-points, bands at 4 k-points, spin-polarised): 1.9 min on 16 vCPUs (AMD EPYC).", "r²SCAN+U single point with independent-particle optics (25 atoms, 120 k-points, 60-point k-mesh for the optics, 191 bands, k·p interpolation between the k-points, spin-polarised): 2.5 min on 16 vCPUs (AMD EPYC).", "r²SCAN+U single point with independent-particle optics (25 atoms, 120 k-points, 1 k-point for the optics, 56 empty bands, spin-polarised): 3.0 min on 16 vCPUs (AMD EPYC).", "Together these used 2.0 vCPU-hours."]}}